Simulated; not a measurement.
{"series": "Loss of iPr from Se(iPr)Z as a radical, in the gas", "what_changes": "the ligand Z, which stays", "about": "These values are gathered from the members' own records, and the series may have further members that aren't given here. A pair of members is compared in the methods that have both. The methods disagree on it if two put it in opposite orders, each by more than any stated margin, and it's otherwise too close to tell if one is within that margin. Signs are counted likewise. A percentage is null where the mean size is within the margin. Agreement between methods doesn't show that they're right.", "quantities": [{"quantity": "the reaction's enthalpy at 298 K, in kJ/mol", "methods_and_checks": ["Single points, in Gaussian bases, on PBE0-D3(BJ) structures, with shared vibrational and spin–orbit terms. CCSD(T) is in a triple-zeta basis, with MP2's correction to quadruple zeta. A member may never have been made. The check that follows covers only the members that are marked as within it. On 36 measured main-group bond enthalpies (nearly all to H, halogens or alkyls, and none of them to Ga or In), ωB97M-V is off by a mean of 10 kJ/mol (3.1%), and passes the marks that were set beforehand."], "members": [{"member": "SeH(iPr) (Z = H)", "note": "It's within the check.", "ωB97M-V": 249.8, "PBE0-D3(BJ)": 247.8, "r²SCAN-D4": 234.0, "ωB97M(2)": 263.2, "CCSD(T)": 259.6}, {"member": "SeMe(iPr) (Z = Me)", "note": "It's within the check.", "ωB97M-V": 244.6, "PBE0-D3(BJ)": 240.6, "r²SCAN-D4": 226.6, "ωB97M(2)": 258.6, "CCSD(T)": 255.6}, {"member": "Se(iPr)2 (Z = iPr, isopropyl)", "note": "It's within the check.", "ωB97M-V": 258.9, "PBE0-D3(BJ)": 253.9, "r²SCAN-D4": 239.9, "ωB97M(2)": 272.5, "CCSD(T)": 269.3}, {"member": "Se(iPr)Cl (Z = Cl)", "note": "It's within the check.", "ωB97M-V": 248.6, "PBE0-D3(BJ)": 243.6, "r²SCAN-D4": 229.1, "ωB97M(2)": 261.2, "CCSD(T)": 258.2}], "agreement": {"margin": 4.0, "all methods": {"on_each_member's_sign": {"agree": 4, "disagree": 0}, "on_each_pair's_order": {"agree": 3, "disagree": 0, "too_close_to_tell": 3}}, "PBE0-D3(BJ) against ωB97M-V": {"on_each_member's_sign": {"agree": 4, "disagree": 0}, "on_each_pair's_order": {"agree": 4, "disagree": 0, "too_close_to_tell": 2}, "mean_difference": -4.0, "mean_absolute_difference_as_percent_of_the_mean_size": 1.6, "mean_absolute_difference_in_changes_between_members_as_percent_of_their_mean_size": 22.7}, "r²SCAN-D4 against ωB97M-V": {"on_each_member's_sign": {"agree": 4, "disagree": 0}, "on_each_pair's_order": {"agree": 4, "disagree": 0, "too_close_to_tell": 2}, "mean_difference": -18.1, "mean_absolute_difference_as_percent_of_the_mean_size": 7.2, "mean_absolute_difference_in_changes_between_members_as_percent_of_their_mean_size": 27.4}, "ωB97M(2) against ωB97M-V": {"on_each_member's_sign": {"agree": 4, "disagree": 0}, "on_each_pair's_order": {"agree": 4, "disagree": 0, "too_close_to_tell": 2}, "mean_difference": 13.4, "mean_absolute_difference_as_percent_of_the_mean_size": 5.3, "mean_absolute_difference_in_changes_between_members_as_percent_of_their_mean_size": 10.0}, "CCSD(T) against ωB97M-V": {"on_each_member's_sign": {"agree": 4, "disagree": 0}, "on_each_pair's_order": {"agree": 3, "disagree": 0, "too_close_to_tell": 3}, "mean_difference": 10.2, "mean_absolute_difference_as_percent_of_the_mean_size": 4.1, "mean_absolute_difference_in_changes_between_members_as_percent_of_their_mean_size": 10.9}}}, {"quantity": "the length of the bond that breaks, in Å", "methods_and_checks": ["Relaxed in PBE0-D3(BJ), in the DFT code. On 33 measured gas-phase bond lengths, PBE0-D3(BJ) is off by a mean of 0.009 Å (0.5%), and passes the marks that were set beforehand."], "members": [{"member": "SeH(iPr) (Z = H)", "PBE0-D3(BJ)": 1.971}, {"member": "SeMe(iPr) (Z = Me)", "PBE0-D3(BJ)": 1.964}, {"member": "Se(iPr)2 (Z = iPr, isopropyl)", "PBE0-D3(BJ)": 1.965}, {"member": "Se(iPr)Cl (Z = Cl)", "PBE0-D3(BJ)": 1.961}]}]}